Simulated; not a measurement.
{"formula": "MnNb3O6", "space_group": "C2/m", "property": "magnetic ground state among collinear orders", "method": {"name": "r²SCAN+U (U = 1.7 eV on Mn)", "program": "dft", "known_error": "On oxides and halides with a U in our tests, it told rightly whether a magnet has a net moment or is an antiferromagnet in 158 of 184, missed measured ordered moments by 0.3 μB on average, and gave an order to 10 of 11 that really have none. Its competing phases and elements may have used one too. Put on one zero, their energies agreed within 0.13 meV per atom in nine of ten, but about one magnetic run in fifty ended in another state."}, "notes": ["The moments are spins alone, and a site's is that within a sphere whose radius is about 0.4 of its atom's shortest bond.", "A label such as Nb2 counts that element's sites, in the structure's order.", "In our tests on oxides of divalent Mn or Ni, the gap in r²SCAN with a U was mostly too narrow, by up to 1.8 eV."], "caution": "Some of these results are doubtful; see the notes after them.", "structure": {"cell": {"a": 9.661, "b": 10.153, "c": 6.562, "beta": 132.7}, "sites": [["Mn", "4i", 0.0187, 0, 0.2667], ["Nb", "4i", 0.4994, 0, 0.1965], ["Nb", "8j", 0.2219, 0.276, 0.2205], ["O", "4g", 0, 0.1497, 0], ["O", "4h", 0, 0.1464, 0.5], ["O", "8j", 0.1922, 0.3639, 0.9158], ["O", "8j", 0.198, 0.3663, 0.4728]], "relaxed_in": "r²SCAN+U (U = 1.7 eV on Mn)", "starting_structure": "a measured one from the Crystallography Open Database"}, "values": {"magnetic_order": "antiferromagnetic", "kind_of_order_is_decided_in_this_method": true, "net_moment_μB_per_formula_unit": 0.0, "site_moments_μB": {"Mn": [4.32, -4.32], "Nb2": [0.19, -0.19]}, "list_of_orders": [{"order": "the ground state's order (spins opposed in none of the Mn–Mn pairs at 3.26 Å, all at 3.31 Å, half at 6.19 Å and all at 7.10 Å)", "energy_meV_per_magnetic_atom": -17.1}, {"order": "spins opposed in all of the Mn–Mn pairs at 3.26 Å, none at 3.31 Å, half at 6.19 Å and none at 7.10 Å", "energy_meV_per_magnetic_atom": -9.3}, {"order": "spins opposed in none of the Mn–Mn pairs at 3.26 Å, none at 3.31 Å, half at 6.19 Å and all at 7.10 Å", "energy_meV_per_magnetic_atom": -7.0}, {"order": "spins opposed in none of the Mn–Mn pairs at 3.26 Å, none at 3.31 Å, all at 6.19 Å and none at 7.10 Å", "energy_meV_per_magnetic_atom": -6.2}, {"order": "parallel spins", "energy_meV_per_magnetic_atom": 0}]}, "ground_state": {"method": "r²SCAN+U", "program": "dft", "energy_above_hull_meV_per_atom": 21}, "notes_on_the_results": {"notes": ["By their coarse meshes of k-points, the list's energies can be several meV off.", "The crystal's relaxation began in space group Immm with 20 atoms in the primitive cell, and didn't keep that symmetry.", "Spins are parallel out to 3.27 Å, and opposed in all of the Mn–Mn pairs at 3.32 Å. The spins form (001) layers 2.2 to 2.6 Å apart, two up and two down.", "This is the lowest state found from ten collinear starts. The list's distances and energies, per Mn, are from rougher runs with fewer k-points, on the structure relaxed from parallel spins. With the two compared states relaxed and with the full k-points, this state lies 21 meV per Mn below parallel spins. The list leaves out further states, from −3.3 up.", "The electrons with a U may settle in several states, and this is the lowest that a search found in this cell."]}}